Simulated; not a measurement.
{"formula": "NbAl2", "space_group": "Cmmm", "property": "orbital make-up of the electronic states", "method": {"name": "r²SCAN, with Löwdin's projections of the states", "program": "our DFT code", "known_error": "In our tests on 61 crystals, our DFT code and VASP agreed within 0.05 eV on a centre and 1 point on a share nine times in ten, but another choice of orbitals often changes a share by 10 to 60% of itself, and typically moves a centre by 0.1 eV, or by 0.3 for an early metal's d and 0.7 for a metal's p."}, "notes": ["Our DFT code projects the states on free atoms' orbitals, made orthogonal by Löwdin's method, and our own script averages over energy, so counts and shares are approximate.", "A shell's centre is the mean energy of the middle 80% of its filled states, over all its element's atoms, and its marks are the means around their 10% and 90% points. Its count includes its share of the bonds, so a formally empty shell has one too.", "Energies are from the Fermi level, and states are counted down to −17 eV. A shell may have gaps between its marks, so its centre is a mean and needn't be a level. Weight in a distant band can pull a mark far out, and the centre too.", "Densities of states are of both spins, and are converged to about 5%, except beside narrow peaks and in dips. Those at the Fermi level are averaged over about 0.1 eV, so beside a steep edge they take in its tail.", "The rest of the states lies in shells that aren't named, such as most elements' outer s, or in no orbital, as between the atoms. Most metals' empty p shells aren't projected on, so their neighbours' counts and shares take in part of that weight."], "structure": {"cell": {"a": 3.937, "b": 12.503, "c": 3.926}, "sites": [["Nb", "4i", 0, 0.3511, 0], ["Al", "2a", 0, 0, 0], ["Al", "2c", 0.5, 0, 0.5], ["Al", "4j", 0, 0.1769, 0.5]], "relaxed_in": "r²SCAN", "starting_structure": "a calculated one from the Alexandria database"}, "values": {"filled_shells": {"Nb 4d": {"electrons_per_atom": 4.7, "centre_eV": -2.51, "lower_mark_eV": -5.5, "upper_mark_eV": -0.6}, "Al 3p": {"electrons_per_atom": 2.0, "centre_eV": -3.95, "lower_mark_eV": -7.8, "upper_mark_eV": -1.5}}, "states_at_the_fermi_level_per_eV_per_atom": 0.42, "mean_states_per_eV_per_atom_in_ranges_from_the_fermi_level": {"−1.5 to 0 eV": 0.4, "−0.3 to 0 eV": 0.37, "0 to 0.3 eV": 0.4, "0 to 1.5 eV": 0.61}, "shares_at_the_fermi_level_percent": {"Nb 4d": 74, "Al 3p": 18, "the rest": 8}, "states_at_the_fermi_level_per_eV_per_atom_of_its_element": {"Nb 4d": 0.93, "Al 3p": 0.11}}, "ground_state": {"method": "r²SCAN", "program": "our DFT code", "energy_above_hull_meV_per_atom": 55, "magnetic_order": "none"}, "notes_on_the_results": {"notes": ["Within 1.5 eV of the Fermi level the density of states, per eV and atom and averaged over about 0.1 eV, is highest (1.12) at +1.45 eV. Within 1.5 eV of the Fermi level it is lowest (0.27) at −0.80 eV.", "The remaining notes are on the crystal's structure and ground state.", "Another structure of this formula, one from Alexandria in space group I4_1/amd, lies 6 meV per atom below the crystal."]}, "run_times": {"this_property": ["Our DFT code, r²SCAN single point with density of states (6 atoms, 900 k-points, 5,508-point k-mesh for the density of states): 13 s on 16 vCPUs (AMD EPYC)."]}}